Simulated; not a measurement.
{"material": "amorphous SiO₂/largely crystalline HfO₂ with an oxide layer of 50% Gd and 50% Sc, at 3.6×10¹⁴ cations/cm²", "family": "thinner and thicker dipole layers between amorphous silica and largely crystalline hafnia", "design": {"dopant": "Gd", "codopant": "Sc", "share": 50, "cations": 4}, "added_cations_1e14_per_cm2": {"Gd": 1.81, "Sc": 1.81}, "method": "Learned potentials made this structure. NEP89 quenched the two films, and PET-MAD relaxed them, and then, with every mass set to 25 u, melted the middle of the stack at 5000 K, held it at 3200 K for 4.5 ps, cooled it to 1400 K in 9 ps and then to 100 K, and relaxed it. r²SCAN in VASP at 420 eV (PAW, Γ point, dipole correction) then relaxed it for up to 12 steps, towards 0.12 eV/Å. Atoms tagged 0 stayed where the potentials put them, and those tagged 2 moved as one body. A threshold shift is the vacuum step of a blank, which is the same stack with a layer of HfO₂, less this stack's. The learned potential is poor for open 4f shells, so it melted Y in place of Gd, and only the DFT relaxation tells the two apart. There Gd is trivalent, with its 4f electrons held in the core, so their levels are left out of the gap. Our DFT code has no PAW file of Eu, Gd or Yb with 4f in the core, so VASP calculated these cells. The undoped ones are our DFT code's. The blank's layer has as many cations as this one. What HSE06 adds to the blank is taken from a blank with eight. No cell was tested for whether bonds still join the silica to the hafnia.", "check_against_measurements": "At this dose the method failed its check. With La, Al and Y, mean shifts from the blank were 0.165 V off, where predicting no shift gives 0.166, though the three came out in the measured order. From the stack with no layer, which wasn't the check's zero, they were 0.05 V off. The measured values were interpolated or scaled from other doses, and the other elements and quantities are unchecked at this one. Measured with Gd alone, in other stacks: about −0.35 V from a cap of unknown dose, though +0.11 V without the gate's silicon overlayer (Caraveo-Frescas et al., Applied Physics Letters, 2012). Measured with Sc alone, in other stacks: −0.05 V for a whole film of its oxide, with fixed charge taken out (Adachi et al., ECS Transactions 11(4), 157, 2007).", "limits": "There is no silicon channel, gate metal or fixed charge, and the layer was put at the interface by hand. The potentials have no explicit long-range electrostatics. PET-MAD's energies favour large dipoles more than r²SCAN's do, so it probably exaggerates differences between layers. The slab's free faces can set its gap. The melt's height is fixed by an assumed volume for each oxide, which the added thickness mostly repeats.", "note": "This is one small glass. Its step scatters from glass to glass by 0.6 to 1.2 V, depending on the layer, so only the mean of many is a prediction. A state's shares are of its weight inside VASP's PAW spheres, and another division would give other shares.", "zero_of_the_shifts": "The blank only adds HfO₂ to HfO₂, which should shift nothing, yet its vacuum step lies 0.21 ± 0.05 V from that of the stack with no layer, for an unknown cause. So the zero of these shifts is unsure by about that much, and those from the blank were mostly more negative than the measured ones. This layer's mean shift is negative from the blank and positive from the stack with no layer, so the calculation doesn't show which way it moves a threshold.", "threshold_shift_of_all_cells_V": {"mean": -0.132, "standard_error": 0.083, "cells": 128, "mean_from_the_stack_with_no_layer": 0.081}, "r2SCAN": {"vacuum_step_hafnia_less_silica_eV": -2.257, "slab_gap_eV": 3.551, "highest_filled_state_shares": {"O": 0.95, "Si": 0.01, "Hf": 0.0, "Sc": 0.0, "Gd": 0.04}, "lowest_empty_state_shares": {"O": 0.14, "Si": 0.0, "Hf": 0.85, "Sc": 0.0, "Gd": 0.0}, "threshold_shift_V": 0.829, "largest_force_left_eV_per_angstrom": 0.093, "dopants": {"Gd": {"effective_coordination_number": 3.51, "oxygen_bond_angstrom": 2.149, "share_of_its_oxygens_on_Si": 0.86, "share_of_its_oxygens_on_Hf": 0.29}, "Sc": {"effective_coordination_number": 5.13, "oxygen_bond_angstrom": 2.097, "share_of_its_oxygens_on_Si": 0.4, "share_of_its_oxygens_on_Hf": 0.7}}, "Si_O_Si_bridges": 40, "oxygens_on_one_Si": 16, "O_O_bonds": 0}, "structure_from_the_learned_potentials": {"cell_angstrom": [10.5, 10.5, 28.0], "elements": "O O O O O Si Si O O O O O O O Si O O Si O O O Si Si Si Si O O Si O O O Si O Si O O O O O O O Si O O O Si O Si O O Si Si O O Si O Si O O Si Si O O O Si O Si O O Si O Si O O O O Hf Hf O Hf Hf O O O O O O O O Hf O O Hf Hf O Hf O Hf Hf O O O Hf O Hf Hf O Hf O Hf O O O O Hf O Hf Hf O Hf O Hf O Hf O O O O O O O O O O O O O O O Hf Hf Hf O O O O O Sc Sc O O Gd O Gd", "tags": "0001000011000001111000010111010011111001001001101011111011010011100111102112122122111112222121222111112112221121221212221112111222121122212121121111111111", "positions_angstrom": [[8.595, 2.858, 5.314], [7.49, 2.323, 7.624], [4.572, 2.184, 7.908], [4.656, 8.88, 10.248], [8.938, 7.068, 8.565], [7.246, 3.088, 6.215], [4.482, 1.883, 6.319], [7.182, 4.684, 6.497], [7.615, 3.76, 12.177], [3.549, 0.683, 9.904], [0.291, 10.341, 7.978], [3.583, 8.041, 5.862], [9.866, 8.601, 6.272], [5.073, 6.066, 6.426], [10.054, 2.414, 5.916], [1.082, 4.687, 13.504], [9.038, 4.993, 13.952], [4.856, 1.534, 9.382], [3.408, 4.626, 9.893], [5.875, 2.416, 5.635], [7.478, 7.368, 6.464], [3.532, 6.531, 6.466], [8.811, 2.454, 8.546], [6.095, 9.547, 10.487], [6.568, 6.095, 7.001], [8.559, 3.679, 9.585], [2.096, 8.95, 10.499], [4.023, 3.85, 11.136], [2.935, 6.519, 7.987], [1.132, 5.953, 9.691], [10.207, 0.818, 5.578], [3.209, 9.513, 6.45], [4.794, 5.003, 11.99], [9.148, 0.775, 15.029], [0.011, 0.924, 17.165], [3.191, 2.902, 12.109], [9.029, 1.163, 9.461], [2.65, 5.409, 5.652], [6.499, 6.269, 8.622], [5.118, 2.72, 10.486], [4.184, 0.282, 6.074], [2.167, 3.931, 6.193], [9.962, 4.808, 11.504], [8.343, 9.506, 8.091], [10.048, 2.59, 7.526], [7.604, 6.957, 9.565], [6.428, 5.5, 13.888], [9.527, 10.202, 8.988], [7.869, 5.966, 10.785], [0.786, 3.398, 5.49], [4.855, 5.667, 13.461], [3.809, 3.508, 15.339], [9.797, 9.301, 10.252], [6.089, 0.442, 9.602], [10.331, 5.474, 12.931], [2.064, 4.099, 7.828], [3.273, 9.548, 9.663], [2.259, 3.254, 15.849], [1.741, 9.798, 5.854], [8.478, 4.469, 10.972], [8.673, 8.107, 7.296], [3.147, 9.31, 8.052], [9.954, 2.16, 14.92], [6.325, 10.028, 12.076], [7.179, 9.699, 13.482], [3.262, 2.797, 5.789], [2.335, 5.307, 8.898], [7.151, 8.378, 10.182], [4.615, 2.273, 14.705], [7.542, 4.344, 13.71], [8.119, 0.512, 13.762], [0.245, 10.005, 6.388], [3.963, 2.688, 22.619], [2.511, 0.658, 17.45], [5.13, 6.176, 19.054], [1.521, 2.687, 22.68], [9.046, 0.819, 18.52], [2.671, 4.437, 22.254], [9.171, 7.936, 20.666], [1.144, 9.635, 16.979], [0.082, 6.186, 21.156], [9.212, 9.692, 22.616], [10.424, 6.231, 19.006], [7.996, 6.074, 18.29], [7.917, 8.121, 16.349], [4.85, 9.66, 19.002], [5.509, 0.86, 17.056], [9.211, 2.691, 22.618], [6.77, 2.689, 22.673], [2.67, 0.936, 22.253], [6.45, 0.939, 20.855], [6.011, 9.679, 14.674], [7.917, 4.438, 22.247], [4.127, 4.459, 18.556], [1.521, 9.685, 22.679], [0.084, 2.688, 21.15], [9.173, 0.945, 20.662], [1.278, 2.47, 17.545], [4.129, 1.049, 18.566], [7.715, 9.669, 18.47], [2.951, 5.872, 17.756], [0.195, 4.25, 17.214], [2.67, 7.935, 22.256], [7.287, 3.268, 14.884], [9.491, 7.871, 14.967], [5.332, 6.189, 21.146], [6.446, 4.439, 20.856], [7.917, 7.938, 22.248], [8.064, 8.379, 13.591], [6.544, 2.517, 16.539], [3.923, 0.939, 20.668], [4.832, 8.385, 16.681], [6.77, 6.189, 22.671], [3.963, 9.691, 22.625], [8.865, 7.878, 18.462], [3.922, 7.943, 20.669], [3.966, 7.794, 18.459], [7.92, 0.939, 22.245], [1.199, 0.938, 20.864], [0.086, 9.686, 21.149], [10.28, 8.085, 17.045], [9.138, 4.504, 18.567], [10.06, 9.868, 15.158], [5.333, 2.688, 21.147], [10.306, 2.585, 19.078], [4.809, 3.772, 16.695], [0.083, 6.208, 15.538], [1.197, 4.439, 20.868], [1.523, 6.186, 22.686], [3.966, 6.189, 22.622], [10.264, 9.738, 19.018], [6.771, 9.689, 22.674], [2.11, 8.327, 18.201], [2.161, 8.709, 15.557], [9.168, 4.444, 20.663], [3.919, 4.442, 20.666], [9.212, 6.188, 22.627], [5.291, 2.699, 19.029], [1.198, 7.933, 20.867], [6.53, 9.526, 16.741], [5.332, 9.689, 21.15], [3.934, 8.759, 14.663], [7.928, 2.922, 17.926], [6.448, 7.94, 20.857], [8.005, 0.77, 16.321], [4.408, 7.204, 13.567], [3.887, 4.871, 14.5], [1.059, 6.434, 17.296], [0.243, 4.047, 15.097], [10.369, 7.09, 12.923], [2.772, 2.883, 18.733], [4.424, 1.312, 12.749], [3.472, 10.144, 13.455], [0.486, 7.665, 10.761]]}, "structure_after_r2SCAN": {"cell_angstrom": [10.5, 10.5, 28.0], "elements": "O O O O O Si Si O O O O O O O Si O O Si O O O Si Si Si Si O O Si O O O Si O Si O O O O O O O Si O O O Si O Si O O Si Si O O Si O Si O O Si Si O O O Si O Si O O Si O Si O O O O Hf Hf O Hf Hf O O O O O O O O Hf O O Hf Hf O Hf O Hf Hf O O O Hf O Hf Hf O Hf O Hf O O O O Hf O Hf Hf O Hf O Hf O Hf O O O O O O O O O O O O O O O Hf Hf Hf O O O O O Sc Sc O O Gd O Gd", "tags": "0001000011000001111000010111010011111001001001101011111011010011100111102112122122111112222121222111112112221121221212221112111222121122212121121111111111", "positions_angstrom": [[8.595, 2.858, 5.314], [7.49, 2.323, 7.624], [4.572, 2.184, 7.908], [4.719, 8.88, 10.231], [8.938, 7.068, 8.565], [7.246, 3.088, 6.215], [4.482, 1.883, 6.319], [7.182, 4.684, 6.497], [7.75, 3.638, 12.165], [3.623, 0.669, 9.911], [0.291, 10.341, 7.978], [3.583, 8.041, 5.862], [9.866, 8.601, 6.272], [5.073, 6.066, 6.426], [10.054, 2.414, 5.916], [1.285, 4.501, 13.337], [9.255, 4.797, 13.926], [4.921, 1.521, 9.352], [3.41, 4.654, 9.922], [5.875, 2.416, 5.635], [7.478, 7.368, 6.464], [3.532, 6.531, 6.466], [8.811, 2.454, 8.546], [6.178, 9.51, 10.475], [6.568, 6.095, 7.001], [8.564, 3.698, 9.543], [2.16, 8.98, 10.535], [4.087, 3.824, 11.098], [2.935, 6.519, 7.987], [1.118, 5.955, 9.669], [10.207, 0.818, 5.578], [3.209, 9.513, 6.45], [4.959, 4.892, 11.965], [9.426, 0.547, 14.947], [0.319, 0.655, 17.053], [3.262, 2.85, 12.053], [9.028, 1.164, 9.461], [2.65, 5.409, 5.652], [6.499, 6.269, 8.622], [5.182, 2.723, 10.42], [4.184, 0.282, 6.074], [2.167, 3.931, 6.193], [10.034, 4.736, 11.443], [8.343, 9.506, 8.091], [10.048, 2.59, 7.526], [7.628, 6.906, 9.568], [6.635, 5.315, 13.909], [9.527, 10.202, 8.988], [7.906, 5.919, 10.795], [0.786, 3.398, 5.49], [5.079, 5.516, 13.441], [4.108, 3.293, 15.231], [9.805, 9.32, 10.264], [6.149, 0.43, 9.625], [10.504, 5.306, 12.87], [2.064, 4.099, 7.828], [3.326, 9.539, 9.654], [2.563, 2.993, 15.743], [1.741, 9.798, 5.854], [8.532, 4.427, 10.955], [8.673, 8.107, 7.296], [3.147, 9.31, 8.052], [10.252, 1.921, 14.851], [6.484, 9.928, 12.07], [7.401, 9.555, 13.422], [3.262, 2.797, 5.789], [2.335, 5.307, 8.898], [7.202, 8.326, 10.18], [4.866, 2.098, 14.495], [7.748, 4.159, 13.718], [8.364, 0.347, 13.702], [0.245, 10.005, 6.388], [4.289, 2.403, 22.488], [2.809, 0.373, 17.384], [5.446, 5.891, 18.941], [1.848, 2.402, 22.549], [9.371, 0.55, 18.405], [2.997, 4.152, 22.123], [9.497, 7.651, 20.534], [1.435, 9.364, 16.925], [0.408, 5.901, 21.024], [9.538, 9.407, 22.485], [10.756, 5.948, 18.894], [8.345, 5.792, 18.178], [8.183, 7.856, 16.295], [5.192, 9.38, 18.878], [5.791, 0.605, 16.945], [9.537, 2.406, 22.487], [7.096, 2.404, 22.542], [2.996, 0.652, 22.122], [6.777, 0.654, 20.724], [6.284, 9.475, 14.661], [8.243, 4.153, 22.116], [4.438, 4.184, 18.433], [1.847, 9.4, 22.547], [0.41, 2.403, 21.018], [9.5, 0.66, 20.531], [1.597, 2.192, 17.425], [4.438, 0.773, 18.45], [8.054, 9.409, 18.379], [3.278, 5.596, 17.655], [0.509, 3.968, 17.096], [2.996, 7.65, 22.124], [7.547, 3.077, 14.9], [9.732, 7.649, 14.877], [5.658, 5.904, 21.014], [6.772, 4.154, 20.725], [8.244, 7.653, 22.116], [8.299, 8.233, 13.523], [6.869, 2.254, 16.534], [4.249, 0.654, 20.537], [5.118, 8.12, 16.602], [7.096, 5.904, 22.54], [4.29, 9.406, 22.494], [9.179, 7.605, 18.345], [4.248, 7.658, 20.537], [4.269, 7.501, 18.35], [8.246, 0.654, 22.114], [1.525, 0.653, 20.733], [0.412, 9.401, 21.018], [10.567, 7.836, 16.934], [9.49, 4.232, 18.452], [10.299, 9.622, 15.057], [5.659, 2.403, 21.015], [10.668, 2.312, 18.964], [5.114, 3.482, 16.592], [0.372, 5.966, 15.442], [1.523, 4.154, 20.737], [1.849, 5.901, 22.555], [4.292, 5.904, 22.491], [10.607, 9.468, 18.906], [7.097, 9.404, 22.542], [2.423, 8.038, 18.105], [2.438, 8.459, 15.5], [9.494, 4.16, 20.532], [4.245, 4.158, 20.534], [9.538, 5.903, 22.496], [5.626, 2.421, 18.896], [1.525, 7.648, 20.736], [6.801, 9.261, 16.692], [5.658, 9.405, 21.019], [4.209, 8.594, 14.618], [8.275, 2.634, 17.896], [6.774, 7.655, 20.725], [8.306, 0.532, 16.267], [4.667, 7.062, 13.523], [4.121, 4.72, 14.494], [1.385, 6.185, 17.156], [0.566, 3.793, 14.972], [10.547, 6.926, 12.943], [3.109, 2.606, 18.59], [4.485, 1.169, 12.55], [3.679, 9.972, 13.454], [0.529, 7.682, 10.781]]}, "run_times": ["melt and quench of 2 cells with the learned potential PET-MAD, 64 runs (154 atoms): 2,725 to 5,747 s each on 4 vCPUs (AMD EPYC, Intel Xeon).", "r²SCAN relaxation in VASP, 128 runs (154 atoms): 889 to 4,118 s each on 16 vCPUs (AMD EPYC, Intel Xeon).", "HSE06 single point in VASP, 4 runs (154 atoms): 1,072 to 1,148 s each on 16 vCPUs (AMD EPYC, Intel Xeon)."]}